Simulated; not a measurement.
{"series": "Ions by the loss of SMe2 from MCl3(SMe2), in the gas", "what_changes": "the central atom, M", "about": "These values are gathered from the members' own records, and the series may have further members that aren't given here. A pair of members is compared in the methods that have both. The methods disagree on it if two put it in opposite orders, each by more than any stated margin, and it's otherwise too close to tell if one is within that margin. Signs are counted likewise. A percentage is null where the mean size is within the margin. Agreement between methods doesn't show that they're right.", "quantities": [{"quantity": "the threshold at 0 K of dissociative ionisation, in eV", "methods_and_checks": ["A threshold is the least energy that an electron has to bring for the parts at rest, with no barrier or resonance calculated, and a negative one means that the step gives out energy. Single points in PySCF, in a triple-zeta basis with diffuse functions (quadruple zeta for CCSD(T)), on ωB97X-D3(BJ) structures, with a shared spin–orbit shift and, unless the value is vertical, zero-point energy. A member may never have been made. Each ion has the lowest form that any start reached. Other isomers weren't searched for, and may lie lower. The check that follows covers only the members that are marked as within it. On 16 measured thresholds of dissociative ionisation (of halomethanes, three hydrides and three carbonyls), ωB97M-V is off by a mean of 0.25 eV (2.1%), which passes the limit of 3% that was set beforehand, as do its trends."], "members": [{"member": "e⁻ + ScCl3(SMe2) → ScCl3⁺ + Me2S + 2 e⁻", "ωB97M-V": 12.26, "PBE0-D3(BJ)": 12.11, "r²SCAN-D4": 12.01, "B2GP-PLYP-D3(BJ)": 12.42, "CCSD(T)": 12.48}, {"member": "e⁻ + YCl3(SMe2) → YCl3⁺ + Me2S + 2 e⁻", "ωB97M-V": 11.86, "PBE0-D3(BJ)": 11.7, "r²SCAN-D4": 11.6, "B2GP-PLYP-D3(BJ)": 12.0, "CCSD(T)": 12.01}, {"member": "e⁻ + LaCl3(SMe2) → LaCl3⁺ + Me2S + 2 e⁻", "ωB97M-V": 11.19, "PBE0-D3(BJ)": 11.06, "r²SCAN-D4": 10.94, "B2GP-PLYP-D3(BJ)": 11.35, "CCSD(T)": 11.28}, {"member": "e⁻ + BCl3(SMe2) → BCl3⁺ + Me2S + 2 e⁻", "ωB97M-V": 12.06, "PBE0-D3(BJ)": 11.98, "r²SCAN-D4": 11.81, "B2GP-PLYP-D3(BJ)": 12.08, "CCSD(T)": 12.2}, {"member": "e⁻ + AlCl3(SMe2) → AlCl3⁺ + Me2S + 2 e⁻", "ωB97M-V": 12.64, "PBE0-D3(BJ)": 12.53, "r²SCAN-D4": 12.42, "B2GP-PLYP-D3(BJ)": 12.69, "CCSD(T)": 12.77}], "agreement": {"margin": 0.05, "all methods": {"on_each_member's_sign": {"agree": 5, "disagree": 0}, "on_each_pair's_order": {"agree": 10, "disagree": 0}}, "PBE0-D3(BJ) against ωB97M-V": {"on_each_member's_sign": {"agree": 5, "disagree": 0}, "on_each_pair's_order": {"agree": 10, "disagree": 0}, "mean_difference": -0.126, "mean_absolute_difference_as_percent_of_the_mean_size": 1.0, "mean_absolute_difference_in_changes_between_members_as_percent_of_their_mean_size": 6.1}, "r²SCAN-D4 against ωB97M-V": {"on_each_member's_sign": {"agree": 5, "disagree": 0}, "on_each_pair's_order": {"agree": 10, "disagree": 0}, "mean_difference": -0.246, "mean_absolute_difference_as_percent_of_the_mean_size": 2.0, "mean_absolute_difference_in_changes_between_members_as_percent_of_their_mean_size": 2.4}, "B2GP-PLYP-D3(BJ) against ωB97M-V": {"on_each_member's_sign": {"agree": 5, "disagree": 0}, "on_each_pair's_order": {"agree": 10, "disagree": 0}, "mean_difference": 0.106, "mean_absolute_difference_as_percent_of_the_mean_size": 0.9, "mean_absolute_difference_in_changes_between_members_as_percent_of_their_mean_size": 11.8}, "CCSD(T) against ωB97M-V": {"on_each_member's_sign": {"agree": 5, "disagree": 0}, "on_each_pair's_order": {"agree": 10, "disagree": 0}, "mean_difference": 0.146, "mean_absolute_difference_as_percent_of_the_mean_size": 1.2, "mean_absolute_difference_in_changes_between_members_as_percent_of_their_mean_size": 8.5}}}, {"quantity": "the threshold at 0 K of dissociative attachment, with the electron on what remains, in eV", "methods_and_checks": ["A threshold is the least energy that an electron has to bring for the parts at rest, with no barrier or resonance calculated, and a negative one means that the step gives out energy. Single points in PySCF, in a triple-zeta basis with diffuse functions (quadruple zeta for CCSD(T)), on ωB97X-D3(BJ) structures, with a shared spin–orbit shift and, unless the value is vertical, zero-point energy. A member may never have been made. Each ion has the lowest form that any start reached. Other isomers weren't searched for, and may lie lower. Thresholds of attachment aren't checked against measurements."], "members": [{"member": "e⁻ + ScCl3(SMe2) → ScCl3⁻ + Me2S", "ωB97M-V": -0.6, "PBE0-D3(BJ)": -0.48, "r²SCAN-D4": -0.47, "B2GP-PLYP-D3(BJ)": -0.32, "CCSD(T)": -0.33}, {"member": "e⁻ + YCl3(SMe2) → YCl3⁻ + Me2S", "ωB97M-V": -0.19, "PBE0-D3(BJ)": -0.24, "r²SCAN-D4": -0.31, "B2GP-PLYP-D3(BJ)": -0.13, "CCSD(T)": -0.27}, {"member": "e⁻ + LaCl3(SMe2) → LaCl3⁻ + Me2S", "ωB97M-V": -0.29, "PBE0-D3(BJ)": -0.34, "r²SCAN-D4": -0.43, "B2GP-PLYP-D3(BJ)": -0.23, "CCSD(T)": -0.42}, {"member": "e⁻ + BCl3(SMe2) → BCl3⁻ + Me2S", "ωB97M-V": 0.24, "PBE0-D3(BJ)": 0.16, "r²SCAN-D4": 0.02, "B2GP-PLYP-D3(BJ)": 0.21, "CCSD(T)": 0.16}, {"member": "e⁻ + AlCl3(SMe2) → AlCl3⁻ + Me2S", "ωB97M-V": 0.01, "PBE0-D3(BJ)": -0.11, "r²SCAN-D4": -0.17, "B2GP-PLYP-D3(BJ)": -0.01, "CCSD(T)": -0.09}], "agreement": {"margin": 0.05, "all methods": {"on_each_member's_sign": {"agree": 3, "disagree": 0, "too_close_to_tell": 2}, "on_each_pair's_order": {"agree": 9, "disagree": 1}}, "PBE0-D3(BJ) against ωB97M-V": {"on_each_member's_sign": {"agree": 4, "disagree": 0, "too_close_to_tell": 1}, "on_each_pair's_order": {"agree": 10, "disagree": 0}, "mean_difference": -0.036, "mean_absolute_difference_as_percent_of_the_mean_size": 31.6, "mean_absolute_difference_in_changes_between_members_as_percent_of_their_mean_size": 25.8}, "r²SCAN-D4 against ωB97M-V": {"on_each_member's_sign": {"agree": 3, "disagree": 0, "too_close_to_tell": 2}, "on_each_pair's_order": {"agree": 9, "disagree": 0, "too_close_to_tell": 1}, "mean_difference": -0.106, "mean_absolute_difference_as_percent_of_the_mean_size": 59.4, "mean_absolute_difference_in_changes_between_members_as_percent_of_their_mean_size": 38.4}, "B2GP-PLYP-D3(BJ) against ωB97M-V": {"on_each_member's_sign": {"agree": 4, "disagree": 0, "too_close_to_tell": 1}, "on_each_pair's_order": {"agree": 10, "disagree": 0}, "mean_difference": 0.07, "mean_absolute_difference_as_percent_of_the_mean_size": 33.8, "mean_absolute_difference_in_changes_between_members_as_percent_of_their_mean_size": 35.4}, "CCSD(T) against ωB97M-V": {"on_each_member's_sign": {"agree": 4, "disagree": 0, "too_close_to_tell": 1}, "on_each_pair's_order": {"agree": 9, "disagree": 1}, "mean_difference": -0.024, "mean_absolute_difference_as_percent_of_the_mean_size": 49.6, "mean_absolute_difference_in_changes_between_members_as_percent_of_their_mean_size": 41.4}}}]}